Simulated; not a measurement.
{"formula": "K3RuO3", "space_group": "Cmcm", "property": "orbital make-up of the electronic states", "method": {"name": "r²SCAN, with Löwdin's projections of the states", "program": "our DFT code", "known_error": "In our tests on 61 crystals, our DFT code and VASP agreed within 0.05 eV on a centre and 1 point on a share nine times in ten, but another choice of orbitals often changes a share by 10 to 60% of itself, and typically moves a centre by 0.1 eV, or by 0.3 for an early metal's d and 0.7 for a metal's p."}, "notes": ["Our DFT code projects the states on free atoms' orbitals, made orthogonal by Löwdin's method, and our own script averages over energy, so counts and shares are approximate.", "A shell's centre is the mean energy of the middle 80% of its filled states, over all its element's atoms, and its marks are the means around their 10% and 90% points. Its count includes its share of the bonds, so a formally empty shell has one too.", "What a shell has below the lowest energy that is counted, as in the 2s bands of N, O and F, is left out, so its count can be short.", "Energies are from the valence-band top, and states are counted down to −12 eV, or −17 for K 3p. A shell may have gaps between its marks, so its centre is a mean and needn't be a level. Weight in a distant band can pull a mark far out, and the centre too.", "The shares of the highest filled and the lowest empty state are means over any states that are degenerate with them. Those within 0.3 eV can differ, since a flatter band nearby can outweigh that state.", "The rest of the states lies in shells that aren't named, such as most elements' outer s, or in no orbital, as between the atoms. Most metals' empty p shells aren't projected on, so their neighbours' counts and shares take in part of that weight.", "The remaining notes are on the crystal's structure and ground state.", "r²SCAN can choose the wrong magnetic order, or give one to a crystal that really has none."], "caution": "The crystal's structure or ground state is in some doubt; see the notes after the results.", "structure": {"cell": {"a": 9.104, "b": 11.011, "c": 5.514}, "sites": [["K", "4c", 0, 0.1076, 0.25], ["K", "8g", 0.2064, 0.385, 0.25], ["Ru", "4c", 0, 0.6975, 0.25], ["O", "4c", 0, 0.8675, 0.25], ["O", "8g", 0.1827, 0.6329, 0.25]], "relaxed_in": "r²SCAN", "starting_structure": "a calculated one from the Alexandria database"}, "values": {"filled_shells": {"K 3p": {"electrons_per_atom": 5.9, "centre_eV": -14.56, "lower_mark_eV": -14.8, "upper_mark_eV": -14.4}, "Ru 4d": {"electrons_per_atom": 6.3, "centre_eV": -3.24, "lower_mark_eV": -6.3, "upper_mark_eV": -0.2}, "O 2p": {"electrons_per_atom": 5.0, "centre_eV": -4.33, "lower_mark_eV": -6.1, "upper_mark_eV": -2.4}}, "shares_within_0.3_eV_of_the_valence_band_top_percent": {"Ru 4d": 64, "O 2p": 32, "the rest": 3}, "shares_within_0.3_eV_of_the_conduction_band_bottom_percent": {"Ru 4d": 60, "O 2p": 32, "the rest": 8}, "shares_of_the_highest_filled_state_percent": {"Ru 4d": 63, "O 2p": 35, "the rest": 2}, "shares_of_the_lowest_empty_state_percent": {"Ru 4d": 67, "O 2p": 28, "the rest": 5}}, "ground_state": {"method": "r²SCAN", "program": "our DFT code", "energy_above_hull_meV_per_atom": 6, "magnetic_order": "antiferromagnetic"}, "notes_on_the_results": {"notes": ["The highest energy at which K 3p holds most of the states is −14.32 eV, and the next band begins 7.80 eV above that.", "The remaining notes are on the crystal's structure and ground state.", "Without a U, the gap in r²SCAN of a compound with moments on an open d shell can be several times too narrow.", "The ground state leaves out spin–orbit coupling, which is strong on Ru, and can change or remove the moments, and with them the order and any gap."]}, "run_times": {"this_property": ["Our DFT code, r²SCAN single point with density of states (14 atoms, 80 k-points, 640-point k-mesh for the density of states, spin-polarised): 2.4 min on 16 vCPUs (Intel Xeon)."]}}